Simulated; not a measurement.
{"formula": "C21H15F2NO", "space_group": "P2_1", "property": "Bader charges", "method": {"name": "r²SCAN+rVV10, with Bader's analysis of the density", "program": "our DFT code", "known_error": "In our tests on over 100 crystals, our DFT code's and VASP's mean charges of an element differed by 0.01 e in the median, and by about 0.3 e at most, in perchlorates, where our DFT code's match a calculation with all the electrons."}, "notes": ["Sites are numbered by element in the order of the structure's list, and are given only where an element's atoms differ by 0.05 e or more.", "A Bader charge is not an oxidation state: in a salt it's usually smaller, and in an alloy it also counts how the atoms share the space.", "Our own script averages the atoms' charges, and gives any maximum of the density on a bond between two like atoms of a non-metal or metalloid to those atoms.", "The remaining notes are on the crystal's structure and ground state.", "In a crystal of molecules, the gap in r²SCAN+rVV10 was typically 35 to 45% narrower than by G₀W₀ in our tests."], "caution": "The crystal's structure or ground state is in some doubt; see the notes after the results.", "values": {"mean_charges_e": {"C": 0.14, "H": 0.06, "O": -1.17, "N": -1.27, "F": -0.68}, "charges_of_unlike_sites_e": {"C1": 0.45, "C2": -0.01, "C3": -0.02, "C4": -0.03, "C5": -0.02, "C6": 0.48, "C7": -0.02, "C8": 0.69, "C9": -0.02, "C10": -0.02, "C11": 0.51, "C12": 0.0, "C13": -0.04, "C14": 1.11, "C15": -0.03, "C16": -0.03, "C17": -0.04, "C18": -0.01, "C19": -0.02, "C20": -0.04, "C21": -0.03, "H1": 0.03, "H2": 0.07, "H3": 0.07, "H4": 0.06, "H5": 0.08, "H6": 0.04, "H7": 0.06, "H8": 0.09, "H9": 0.04, "H10": 0.07, "H11": 0.08, "H12": 0.05, "H13": 0.07, "H14": 0.07, "H15": 0.05}, "mean_basin_volumes_Å3": {"C": 10.1, "H": 6.5, "O": 14.3, "N": 15.9, "F": 14.8}}, "structure": {"cell": {"a": 5.387, "b": 8.939, "c": 15.803, "beta": 94.17}, "sites": [["C", "2a", 0.0028, 0, 0.0049], ["C", "2a", 0.0155, 0.8391, 0.6297], ["C", "2a", 0.039, 0.9411, 0.5631], ["C", "2a", 0.0322, 0.1763, 0.8589], ["C", "2a", 0.0513, 0.2718, 0.7902], ["C", "2a", 0.1558, 0.2553, 0.2391], ["C", "2a", 0.1581, 0.3604, 0.3063], ["C", "2a", 0.1419, 0.6084, 0.7043], ["C", "2a", 0.1666, 0.7088, 0.6338], ["C", "2a", 0.2044, 0.9155, 0.5023], ["C", "2a", 0.2194, 0.1768, 0.9247], ["C", "2a", 0.2563, 0.3652, 0.7859], ["C", "2a", 0.3226, 0.2716, 0.1752], ["C", "2a", 0.2833, 0.4604, 0.7092], ["C", "2a", 0.3339, 0.4768, 0.3083], ["C", "2a", 0.3334, 0.685, 0.5705], ["C", "2a", 0.3538, 0.7871, 0.506], ["C", "2a", 0.4226, 0.2732, 0.9216], ["C", "2a", 0.4411, 0.3661, 0.8523], ["C", "2a", 0.4931, 0.3865, 0.1789], ["C", "2a", 0.4998, 0.489, 0.2462], ["H", "2a", 0.0169, 0.4104, 0.0423], ["H", "2a", 0.0276, 0.9535, 0.0685], ["H", "2a", 0.0942, 0.7711, 0.2609], ["H", "2a", 0.0738, 0.5413, 0.441], ["H", "2a", 0.1267, 0.6024, 0.1401], ["H", "2a", 0.1654, 0.5688, 0.9999], ["H", "2a", 0.2144, 0.9943, 0.4506], ["H", "2a", 0.315, 0.1905, 0.1241], ["H", "2a", 0.3443, 0.5565, 0.3601], ["H", "2a", 0.3633, 0.0778, 0.7502], ["H", "2a", 0.3988, 0.9386, 0.1509], ["H", "2a", 0.3757, 0.8972, 0.8696], ["H", "2a", 0.4461, 0.5852, 0.5723], ["H", "2a", 0.4858, 0.7683, 0.4584], ["H", "2a", 0.4355, 0.7737, 0.0261], ["O", "2a", 0.2195, 0.0878, 0.9942], ["N", "2a", -0.0036, 0.6319, 0.7649], ["F", "2a", 0.2041, 0.3788, 0.6374], ["F", "2a", 0.4672, 0.9862, 0.299]], "relaxed_in": "r²SCAN+rVV10", "starting_structure": "a measured one from the Crystallography Open Database"}, "ground_state": {"method": "r²SCAN+rVV10", "program": "our DFT code", "energy_above_hull_meV_per_atom": 235, "magnetic_order": "none"}, "notes_on_the_results": {"notes": ["The basins leave out 3% of the cell, where the density is under 0.001 electrons per bohr³.", "The remaining notes are on the crystal's structure and ground state.", "The crystal's relaxation moved far from the starting structure.", "Its volume ends 8% smaller than in the measured structure from which it began. The calculation leaves out thermal and zero-point expansion."]}, "run_times": {"this_property": ["Our DFT code, r²SCAN+rVV10 single point with Bader charges (80 atoms, 60 k-points): 62 s on 16 vCPUs (AMD EPYC)."]}}